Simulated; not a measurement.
{"film": "hydrogenated amorphous silicon, with 10% H", "gas": "Kr", "method": "Plane-wave PAW DFT in VASP 6.6.1, at Γ, in fixed periodic cells with one neutral molecule or atom of the gas. The learned potential PET-MAD-S 1.6, with D3, proposed the sites and paths, and chose the optimiser's steps. Any structure here was then relaxed on r²SCAN+rVV10's own forces, with a cutoff of 400 eV and VASP's standard PAW datasets for most non-metals. Those settings also gave the vibrations, and leave multiple bonds such as N₂'s about 1% too long. Energies are single points at those structures, with more accurate datasets and a cutoff of 600 eV, in r²SCAN+rVV10, rev-vdW-DF2, PBE0-D3(BJ) and r²SCAN. The last lacks long-range dispersion, and any of them may prefer another site or path than the first's. Spin is assumed to be absent. Energies have no zero-point or thermal term, unless they say so.", "cells": "The film is modelled by 6 periodic cells, with no surface, which were chosen from 20 for a low energy, a wide gap and few dangling bonds. First learned NEP potentials quenched them from the melt at a median of about 20 K/ps and a chosen density, with springs against gas molecules, and the learned PET-MAD-S 1.6 annealed those. r²SCAN, in an earlier build of our DFT code, then aged each by keeping whichever of over 100 local disturbances lowered it, and r²SCAN+rVV10 relaxed it to zero stress. This case tried 5 of them, with their atoms relaxed again in VASP.", "check_against_measurements": "This case has no verdict of its own. r²SCAN+rVV10's medians, with zero-point energy, were compared with measurements by marks that were set beforehand. For He, Ne, H₂, O₂, Ar and N₂ in plain, melt-quenched amorphous SiO₂ they're 0.07 eV from silica glass's heats of solution on average, and five bind too strongly. That passes the mark of 0.1 eV, but is 64% of their mean size, so it shows little more than that they're small. SiO₂ of ordinary density that was built by bond switching does the same.", "known_errors": "These are in r²SCAN+rVV10, with percentages of the values' mean size. A case's cells scatter by 0.12 eV (33%) on average, as a standard deviation, so a median of five is itself rough. In cells of 22 films, nearly all of light elements, eight k-points, relaxing at the final settings, or single points in a second code (our DFT code) each moved the value by at most 0.006 eV (under 2%) on average, as did eight copies of the cell with one molecule, in the learned potential. A harder search from another seed found a site more than 0.05 eV lower in 1 of 30 cells, by 0.38 eV (57% of that one).", "film_alone": {"atoms_in_a_cell": {"H": 12, "Si": 108}, "density_g_per_cm3": 2.16, "median_gap_at_Γ_eV": {"r²SCAN+rVV10": 1.17, "rev-vdW-DF2": 1.01, "PBE0-D3(BJ)": 2.23, "r²SCAN": 1.18}}, "definitions": "A cell's energy of solution is that of moving one molecule or atom from the vacuum to the lowest site found in that cell, and is negative where it binds. The gas has to stay whole, with no new covalent bond, though it may bind to a metal's ion, and H₂O, NH₃, HF and H₂ to any cation. The potential relaxed it from dozens of starts in each cell, and r²SCAN+rVV10 from the lowest few of those. A real film also has rare sites that cells so small lack, which could hold the first of a gas more tightly. The gas's vibrations are harmonic, with the film held. One whose force constant is negative or under 0.05 eV/Å² is listed as soft, and is raised to that wherever it's used. The film's strain energy is that of its atoms as they stand, with the gas taken away, minus the relaxed film's. Two of the film's atoms count as bonded up to 0.33 Å beyond their covalent radii's sum, but not a metal to a metal, Si or Ge, nor two cations that only share an edge. A bond is listed as broken or made only if their distance also changes by more than 0.5 Å.", "cells_with_a_value": 5, "median_energy_of_solution_eV": {"r²SCAN+rVV10": 0.19, "rev-vdW-DF2": 0.19, "PBE0-D3(BJ)": 0.08, "r²SCAN": 0.47}, "methods_with_dispersion_agree": {"on_the_sign": true, "spread_eV": 0.11, "as_a_percent_of_r²SCAN+rVV10's": 58}, "r²SCAN+rVV10's_median_with_the_gas's_zero-point_energy_eV": 0.2, "by_cell": {"cell 1": {"energy_above_the_free_gas_eV": {"r²SCAN+rVV10": 0.19, "rev-vdW-DF2": 0.19, "PBE0-D3(BJ)": 0.08, "r²SCAN": 0.47}, "r²SCAN+rVV10": {"zero-point_energy_above_the_free_gas's_eV": 0.01, "gas's_wavenumbers_per_cm": [40, 70, 120], "nearest_contacts_Å": "Kr···H 2.53, Kr···H 2.64, Kr···H 2.82, Kr···Si 3.09, Kr···H 3.21, Kr···H 3.59", "gas's_Bader_charge": -0.02, "from_its_centre_to_the_untouched_film's_nearest_atom_Å": 2.32, "film's_largest_move_Å": "H 0.23", "film's_strain_energy_eV": 0.13, "film's_bonds_changed": "none", "film's_atoms_within_4_Å_of_that_centre": "H -2.19 -0.39 -1.20; H 0.16 -0.81 -2.50; H -2.33 -0.95 1.27; Si 2.41 1.05 1.63; H -0.33 -2.77 1.58; H 1.61 -3.15 -0.64; H 2.82 0.66 -2.18; Si 0.88 1.19 3.40; Si 2.54 2.79 -0.02; Si -0.64 -0.44 -3.69; Si -3.63 -0.08 -1.05; Si 3.35 -1.03 1.48; Si -2.62 -0.69 2.70; Si -1.62 3.25 -1.46; Si -0.60 -0.58 3.84; Si -2.24 3.13 0.86; Si 0.20 -2.63 2.98"}}, "cell 2": {"energy_above_the_free_gas_eV": {"r²SCAN+rVV10": 0.88, "rev-vdW-DF2": 0.77, "PBE0-D3(BJ)": 0.68, "r²SCAN": 1.19}, "r²SCAN+rVV10": {"zero-point_energy_above_the_free_gas's_eV": 0.02, "gas's_wavenumbers_per_cm": [50, 110, 150], "nearest_contacts_Å": "Kr···Si 3.01, Kr···Si 3.11, Kr···Si 3.25, Kr···Si 3.26, Kr···Si 3.29, Kr···Si 3.30", "gas's_Bader_charge": -0.06, "from_its_centre_to_the_untouched_film's_nearest_atom_Å": 2.83, "film's_largest_move_Å": "Si 0.19", "film's_strain_energy_eV": 0.19, "film's_bonds_changed": "none", "film's_atoms_within_4_Å_of_that_centre": "Si 0.23 -3.00 0.11; Si -1.22 2.77 -0.72; Si -2.38 1.04 -1.95; Si 2.85 1.57 0.12; Si 1.15 3.01 -0.68; Si -0.92 -2.40 2.08; Si 2.37 0.96 2.33; Si -2.49 -0.60 2.40; Si 2.56 -2.42 -0.03; Si -3.17 -1.16 -1.24; Si -1.57 -2.93 -1.48; Si 3.61 -0.46 -0.95; Si 0.45 2.28 2.98; Si -0.60 1.07 -3.59; Si -1.89 1.68 2.88"}}, "cell 3": {"energy_above_the_free_gas_eV": {"r²SCAN+rVV10": -0.24, "rev-vdW-DF2": -0.25, "PBE0-D3(BJ)": -0.28, "r²SCAN": 0.05}, "r²SCAN+rVV10": {"zero-point_energy_above_the_free_gas's_eV": 0.01, "gas's_wavenumbers_per_cm": [40, 60, 80], "nearest_contacts_Å": "Kr···H 2.68, Kr···H 2.84, Kr···H 3.16, Kr···H 3.33, Kr···H 3.48, Kr···Si 3.48", "gas's_Bader_charge": -0.02, "from_its_centre_to_the_untouched_film's_nearest_atom_Å": 2.57, "film's_largest_move_Å": "H 0.13", "film's_strain_energy_eV": 0.03, "film's_bonds_changed": "none", "film's_atoms_within_4_Å_of_that_centre": "H -0.63 -2.47 0.82; H -2.02 0.63 1.90; H -0.39 -1.57 -2.72; H 1.49 -2.23 1.98; H -2.17 -2.16 -1.65; Si 2.74 1.41 -1.62; H -2.93 -1.11 1.58; Si 0.43 2.37 2.89; Si 0.96 2.46 -2.68; H -3.74 0.64 0.34; Si -1.35 2.94 -2.06; Si -1.88 1.70 2.93; Si -0.70 -0.57 -3.77; Si 2.91 -2.15 1.49"}}, "cell 4": {"energy_above_the_free_gas_eV": {"r²SCAN+rVV10": 0.31, "rev-vdW-DF2": 0.3, "PBE0-D3(BJ)": 0.2, "r²SCAN": 0.59}, "r²SCAN+rVV10": {"zero-point_energy_above_the_free_gas's_eV": 0.02, "gas's_wavenumbers_per_cm": [60, 70, 120], "nearest_contacts_Å": "Kr···H 2.54, Kr···H 2.79, Kr···H 2.89, Kr···H 2.95, Kr···Si 3.31, Kr···Si 3.47", "gas's_Bader_charge": -0.03, "from_its_centre_to_the_untouched_film's_nearest_atom_Å": 2.16, "film's_largest_move_Å": "H 0.38", "film's_strain_energy_eV": 0.16, "film's_bonds_changed": "none", "film's_atoms_within_4_Å_of_that_centre": "H 0.79 0.96 -2.21; H -2.12 -1.38 1.18; H -2.15 0.79 -1.76; H 2.66 -0.42 1.21; Si -1.88 -0.90 2.57; Si 0.96 0.00 -3.33; Si -0.17 2.74 2.17; Si 2.29 -0.32 2.65; Si 0.33 -1.45 3.23; Si 0.63 3.54 -0.05; Si 0.78 -2.30 -2.69; Si 1.09 -3.45 -0.44; H -2.31 -2.90 -0.77; H 3.25 1.84 -0.72; Si -2.03 1.37 2.98; Si 0.34 -3.46 1.98"}}, "cell 5": {"energy_above_the_free_gas_eV": {"r²SCAN+rVV10": -0.11, "rev-vdW-DF2": -0.13, "PBE0-D3(BJ)": -0.19, "r²SCAN": 0.17}, "r²SCAN+rVV10": {"zero-point_energy_above_the_free_gas's_eV": 0.01, "gas's_wavenumbers_per_cm": [40, 60, 90], "nearest_contacts_Å": "Kr···H 2.69, Kr···H 2.76, Kr···H 2.83, Kr···H 2.84, Kr···H 3.16, Kr···H 3.31", "gas's_Bader_charge": -0.02, "from_its_centre_to_the_untouched_film's_nearest_atom_Å": 2.48, "film's_largest_move_Å": "H 0.24", "film's_strain_energy_eV": 0.07, "film's_bonds_changed": "none", "film's_atoms_within_4_Å_of_that_centre": "H -2.21 -1.53 -0.04; H 2.66 0.59 0.40; H 0.31 -2.10 1.88; H 0.27 2.74 0.68; H 2.76 -1.16 1.02; H -0.19 1.69 2.84; H -2.66 2.17 0.97; H -1.98 -1.12 2.76; Si 0.80 -1.75 -3.19; Si -0.71 1.86 -3.23; Si -3.43 -1.42 -0.88; Si 0.29 3.80 -0.37; Si 3.37 1.82 -0.04"}}}, "run_times": ["r²SCAN+rVV10 relaxation and vibrations of the free gas, in VASP (1 atoms): 47 s on 16 vCPUs (AMD EPYC).", "single points in r²SCAN+rVV10, then rev-vdW-DF2, then r²SCAN, then PBE0-D3(BJ), in VASP, 16 runs (1 to 121 atoms): 177 to 3,192 s each on 16 vCPUs (AMD EPYC, Intel Xeon).", "r²SCAN+rVV10 relaxation of the film alone, in VASP, 10 runs (120 atoms): 241 to 1,530 s each on 16 vCPUs (AMD EPYC, Intel Xeon).", "the search for sites and paths with the learned potential PET-MAD-S 1.6, 5 runs (121 atoms): 1,267 to 11,509 s each on 16 vCPUs (AMD EPYC).", "r²SCAN+rVV10 relaxation of the gas at a site, in VASP, 12 runs (121 atoms): 259 to 1,759 s each on 16 vCPUs (AMD EPYC, Intel Xeon).", "r²SCAN+rVV10 search for the saddle at a top, in VASP, 37 runs (121 atoms): 613 to 5,527 s each on 16 vCPUs (AMD EPYC, Intel Xeon).", "r²SCAN+rVV10 relaxations from both sides of the highest top, in VASP, 5 runs (121 atoms): 1,479 to 5,183 s each on 16 vCPUs (AMD EPYC, Intel Xeon).", "single points in r²SCAN+rVV10, in VASP, 10 runs (120 atoms): 337 to 580 s each on 16 vCPUs (AMD EPYC, Intel Xeon).", "r²SCAN+rVV10 vibrations of the gas in the held film, in VASP, 10 runs (121 atoms): 562 to 1,717 s each on 16 vCPUs (AMD EPYC, Intel Xeon)."]}